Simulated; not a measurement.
{"step": "RhCl(CO)2* + Al* → Rh(CO)2* + AlCl*", "covered_by": "Al*, 6 in the cell, or 5.6 a nm²", "face": "Rh(211)", "about": "Part of a network of reactions for the thermal atomic layer deposition of Rh on itself. The slab was cut from the crystal at rev-vdW-DF2's lattice (a = 3.811 Å), and is 8.4 Å thick, with its lowest 50% of atoms held. It has (111) terraces three atoms wide, between (100) steps. In rev-vdW-DF2's tests of this slab with Cl, CO and an adatom, a finer k-mesh than the energies' moved an energy of adsorption by up to 0.02 eV (1.3%), a wider cell (where the site was the same) by 0.006 eV (0.4%), and more held layers by 0.03 eV (1.7%), where the percentages are of those energies' mean size. The clean slab has no moment in rev-vdW-DF2, but r²SCAN+rVV10 has a magnetic state that is 2 meV an atom lower, which isn't used.", "method": "Plane-wave PAW DFT in our DFT code. rev-vdW-DF2 made the structures and vibrations, from starts that learned potentials proposed, and r²SCAN+rVV10, optB88-vdW and RPBE are single points on those structures. optB88-vdW is close kin to rev-vdW-DF2, so their agreement shows little. RPBE has no dispersion, so it binds large fragments too weakly, to the slab and to each other. A star marks what is adsorbed. Energies are electronic, with no zero-point energy unless they say so. PET-MAD ran with D3 dispersion. The slab is Rh72, with its lowest 36 atoms held, in a cell of 1.07 nm² by 25 Å, with a dipole correction. Its k-mesh is 2×2 shifted for structures and 3×3 for energies, which are extrapolated from a Gaussian smearing of 0.2 eV. Each energy had a search for lower electronic states. rev-vdW-DF2's also tested for a magnet, and the other methods have spin only where it found one. In a bond or a structure the slab's atoms are marked (s) and the layer's (l), and z is from the slab's highest atom under the layer alone. Atoms count as bonded within 1.22 times the sum of their covalent radii plus 0.1 Å, and hollows of different stacking aren't told apart. Wavenumbers are with the slab held still, so by the reduced mass the stretch of a bond to one of its atoms is too low, by up to about half where that atom is much the lighter. The layer is held still too, so the stretch of a heavy atom's bond to one of its light atoms can be several times too low. The layer serves as the surface. Its atoms stay near their places in the lowest arrangement found in which all touch the slab, and none of the slab's moves by over about 1.8 Å. Each energy is taken against that layer alone. Whatever the equation names is added to the whole layer. Whether such a layer would form, or last at a process's temperature, isn't tested here. Each reactant and product is at its lowest found, in a cell of its own with the whole layer.", "the_layer_alone_in_rev-vdW-DF2": {"copies_by_their_bonds": {"Al to 5 Rh": 6}, "contacts_of_bonding_length_between_copies": {"Al–Al": 6}}, "search": "The learned potential PET-MAD began 18 scans and 40 guesses with the bonds half made, and refined the lowest. DFT tried 2 of its lowest paths, and a lower one may exist. Moves between sites are taken to be faster than the step.", "known_errors": ["Against 15 barriers of small molecules on Ru, Rh, Ir and NiAl, derived from measurements (three are those of functionals that match molecular beams, one of them RPBE), the mean absolute error was 0.41 eV (46% of the mean size) in rev-vdW-DF2, 0.50 (55%) in r²SCAN+rVV10, 0.35 (39%) in optB88-vdW and 0.16 (18%) in RPBE. On average rev-vdW-DF2 put the 7 from the gas 0.56 eV (77%) too low, the 5 splittings on the surface 0.29 eV (31%) too low and the 3 recombinations 0.28 eV (22%) too high. In rev-vdW-DF2, 29 differences between them of over 0.2 eV (0.87 on average) were 58% off, and 86% had the right sign. So rev-vdW-DF2 missed our pass mark (0.2 eV and 25%, with differences under 50% off and 85% right in sign). RPBE met it. Trends between faces are barely tested. No measured case had a halogen, a precursor or a large ligand, or was on Mo or a silicide.", "In all 26 whole reactions that were checked against tabulated enthalpies (of metal halides, carbonyls and RuO₄), all four methods put the way from the gaseous precursor to the film too far uphill, by a mean 1.6 to 1.9 eV a molecule (47% to 57% of the mean size). Their spread doesn't show this error, and how it's shared among the steps is unknown.", "That check is of clean faces. Among spectators only two values were checked, water's binding among O on Ru and CO's barrier to burning among O on Rh (with 0.44 of a layer, against the measured 0.5), and the mean absolute error was 0.18 eV (20% of the mean size) in rev-vdW-DF2, 0.33 (37%) in r²SCAN+rVV10, 0.18 (21%) in optB88-vdW and 0.27 (30%) in RPBE. These are too few for a pass.", "A lower arrangement may exist. A fragment that is no step's reactant has seldom had such a start.", "Of 161 random states and tops on covered faces, a search twice as long from another seed found one lower by over 0.1 eV for 29 (18%), by 1.12 eV at most, and only a higher one for 25. It found one for 1 of the 2 that had none.", "In 14 random cases with no spin in the narrower cells, VASP's r²SCAN+rVV10 gave the saddles' heights over their two ends within 0.008 eV of this program's on average (1.0% of their mean size), and 0.04 eV at worst."], "outcome": "The top is a saddle that was converged on DFT's forces, with a negative curvature along its mode. DFT relaxations from its two sides gave the structures before and after it. Those could stop at 0.05 eV/Å, so either may be a shelf and no true minimum.", "top_above_the_reactants_eV": {"covered": {"rev-vdW-DF2": 0.18, "r²SCAN+rVV10": 0.31, "optB88-vdW": 0.19, "RPBE": 0.2, "range": "0.13 eV, 59% of their mean size (0.13 eV without RPBE)"}, "clean": {"rev-vdW-DF2": 0.28, "r²SCAN+rVV10": 0.38, "optB88-vdW": 0.19, "RPBE": 0.14}}, "rise_of_the_top_from_the_clean_face_eV": {"rev-vdW-DF2": 0.74, "r²SCAN+rVV10": 0.78, "optB88-vdW": 0.81, "RPBE": 0.76, "range": "0.07 eV, 9% of their mean size (0.07 eV without RPBE)", "signs": "agree"}, "rates": {"about": "By transition-state theory, at kT/h over the highest in free energy of the top and the two sides, with no tunnelling, diffusion or count of equivalent paths. Where two fragments meet, a constant is per site, and is to be multiplied by both coverages. The adsorbate's atoms vibrate harmonically on a rigid slab, with imaginary modes and those under 50 cm⁻¹ raised to that, which understates the entropy of what is loosely bound. They leave out the layer's own vibrations and the entropy of its arrangements. The products apart have no energy here, so no rise to them is counted.", "°C": [200, 300, 400], "forward": {"rev-vdW-DF2_zero_point_change_to_the_top_eV": -0.03, "rev-vdW-DF2_prefactor_over_the_top_at_300_°C_per_s": "8.1e+12", "log10_rate_constant_per_s": {"rev-vdW-DF2": [11.2, 11.6, 11.8], "r²SCAN+rVV10": [9.9, 10.4, 10.8], "optB88-vdW": [11.2, 11.5, 11.7], "RPBE": [11.0, 11.4, 11.6], "range": [1.3, 1.2, 1.0], "range_without_RPBE": [1.3, 1.2, 1.0]}}}, "in_rev-vdW-DF2": {"apart": {"RhCl(CO)2*": "Rh to 2 Al and 2 Rh; C to 3 Rh; Cl to 2 Rh", "Al*": "Al to 2 Al and 3 Rh"}, "along_the_path": {"before": {"eV_against_the_top_on_the_structures_mesh": 0.0, "parting_Rh1–Cl6_Å": 2.55, "forming_Cl6–Al7_Å": 3.18, "bonded": "Rh to 2 Al and 3 Rh; C to 3 Rh; O to 1 Rh; Cl to 1 Rh; Al to 2 Al and 3 Rh"}, "top": {"eV_against_the_top_on_the_structures_mesh": 0.0, "parting_Rh1–Cl6_Å": 2.62, "forming_Cl6–Al7_Å": 2.93, "bonded": "Rh to 2 Al and 3 Rh; C to 3 Rh; O to 1 Rh; Cl to 1 Rh; Al to 2 Al and 3 Rh"}, "after": {"eV_against_the_top_on_the_structures_mesh": -0.78, "parting_Rh1–Cl6_Å": 5.42, "forming_Cl6–Al7_Å": 2.13, "bonded": "Rh to 2 Al and 3 Rh; C to 3 Rh; O to 1 Rh; Al to 2 Al and 3 Rh"}}, "at_the_top": {"bonds_to_the_slab_Å": {"Rh1–Al(l)": [2.49, 2.64], "Rh1–Rh(s)": [2.66, 2.8, 2.98], "C4–Rh(s)": [2.08, 2.16, 2.29], "O5–Rh(s)": [2.35], "Cl6–Rh(s)": [2.43], "Al7–Rh(s)": [2.44, 2.46, 2.58], "Al7–Al(l)": [2.82, 3.03]}, "own_bonds_Å": {"Rh1–C2": 1.88, "C2–O3": 1.16, "Rh1–C4": 2.12, "C4–O5": 1.22, "Rh1–Cl6": 2.62}, "bader_charge_e": -0.38, "bader_charges_e": {"Rh1": -0.37, "C2": 0.94, "O3": -1.11, "C4": 0.59, "O5": -1.07, "Cl6": -0.51, "Al7": 1.15}, "work_function_eV": {"the_layer_alone": 4.76, "with_it": 5.16}, "wavenumbers_cm-1": "26i 50 53 96 101 114 126 136 141 194 210 214 284 289 310 366 409 430 462 1527 1990", "structure_Å": "Rh1 0.00 0.00 1.61; C2 -0.74 -0.20 3.33; O3 -1.19 -0.35 4.38; C4 -0.37 2.06 1.26; O5 -0.93 2.79 2.06; Cl6 2.52 -0.33 2.25; Al7 4.12 -2.63 1.38; Rh(s) 1.07 -0.39 -0.80; Rh(s) -1.08 1.30 -0.63; Rh(s) 1.38 2.19 0.14; Al(l) -2.42 -0.50 0.67; Al(l) -0.46 -2.25 0.65; Rh(s) -0.69 3.96 0.04; Rh(s) 3.48 0.48 0.17; Rh(s) 3.11 -2.10 -0.78; Rh(s) 5.21 -3.82 -0.63; Rh(s) 5.66 -1.22 0.07; Al(l) 3.80 -5.54 0.60; Al(l) 1.70 -3.84 0.60"}}, "notes": ["The equation's Al* is a further atom on the whole layer, which is often bound more weakly than the layer's own, and its coverage isn't the layer's. Handing the same piece to the layer's own atoms is another step, the plain splitting."], "doubts": ["Some of these results are doubtful; see the notes after them."], "notes_on_the_results": {"doubts": ["RhCl(CO)2* has a ligand that touches its Rh only by another atom than the usual C, which is 2.56 Å away.", "In rev-vdW-DF2 1 of 6 starts of RhCl(CO)2* didn't stay as they were. The lowest of those became Rh(CO)2* + Cl*, 0.06 eV above the given state, which may be short-lived.", "On PET-MAD 50 of 112 starts of RhCl(CO)2* broke up, so it may split as it lands. Its state is only the lowest that stayed whole.", "In rev-vdW-DF2 2 of 5 starts of RhCl(CO)2* on the clean face didn't stay as they were. The lowest of those became Rh(CO)2* + Cl*, 0.30 eV below the given state, which may be short-lived.", "On PET-MAD 28 of 112 starts of RhCl(CO)2* on the clean face broke up, so it may split as it lands. Its state is only the lowest that stayed whole."]}, "run_times": ["a search for a fragment's layers with the learned potential PET-MAD (96 atoms): 2,856 s on 16 vCPUs (AMD EPYC).", "anneals by molecular dynamics, and relaxations with a learned potential, and not DFT (78 atoms): 86 s on one shared H100.", "relaxations with a learned potential, and not DFT (78 atoms): 1 s on one shared H100.", "rev-vdW-DF2 relaxation of a slab in our DFT code, 2 runs (78 atoms): 40 to 71 s each on 16 vCPUs (AMD EPYC).", "rev-vdW-DF2 single point on a slab in our DFT code, with a search for lower electronic states, 3 runs (78 to 85 atoms): 28 to 510 s each on 16 vCPUs (AMD EPYC).", "a search for a fragment's poses with the learned potential PET-MAD (84 atoms): 1,688 s on 16 vCPUs (Intel Xeon).", "a search for a step's saddles with the learned potential PET-MAD (85 atoms): 2,222 s on 16 vCPUs (AMD EPYC).", "rev-vdW-DF2 search for a saddle and its ends in our DFT code, with the learned potential PET-MAD choosing the steps (85 atoms): 2,080 s on 16 vCPUs (Intel Xeon).", "r²SCAN+rVV10 single point on a slab in our DFT code, with a search for lower electronic states, 2 runs (78 to 85 atoms): 129 to 175 s each on 16 vCPUs (AMD EPYC).", "optB88-vdW single point on a slab in our DFT code, with a search for lower electronic states, 2 runs (78 to 85 atoms): 42 to 59 s each on 16 vCPUs (AMD EPYC).", "RPBE single point on a slab in our DFT code, with a search for lower electronic states, 2 runs (78 to 85 atoms): 41 to 50 s each on 16 vCPUs (AMD EPYC).", "rev-vdW-DF2 force constants of an adsorbate by finite differences in our DFT code, 2 runs (85 atoms): 782 to 1,111 s each on 16 vCPUs (Intel Xeon)."]}